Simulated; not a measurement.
{"formula": "Rh2MnGe", "space_group": "Fm-3m", "property": "surface energy and work function", "of": {"face": "(1 1 1)", "terminations": ["Rh, with Ge at 0.87 Å beneath it as cut", "Mn, with Rh at 0.87 Å beneath it as cut"]}, "method": {"name": "r²SCAN on a slab", "program": "dft", "known_error": "In our r²SCAN tests on four faces of Fe and Ni, work functions were 0.25 to 1.0 eV too low, and Fe's mean surface energy matched measurement; other magnets' are untested."}, "notes": ["The slab was started in the crystal's magnetic order, and no other was tried at the face.", "The surface stress is rough: in our test on one face of a metal, it went from 0.8 to 1.9 N/m with the mesh and the thickness.", "The moments are sizes, for each element's outermost atoms, however deep those lie. Each is within a sphere whose radius is about 0.4 of its atom's shortest bond, so a change in that bond at the face changes the value by that alone.", "The cut breaks 25.4 Rh–Mn (2.61 Å), 19.0 Mn–Ge (3.02 Å), 19.0 Rh–Rh (3.02 Å) and 12.7 Rh–Ge (2.61 Å) bonds per nm², for the two new faces together.", "The slab's two sides differ, so its energy and stress are their means, and any pair of numbers is in the order of the terminations.", "The slab is bare and stoichiometric. A learned potential (PET-OMat) chose its cut and starting positions, from which r²SCAN relaxed it, with its middle held. A reconstruction may have been missed, and no other thickness was tried.", "The remaining notes are on the crystal's structure and ground state.", "r²SCAN can give a metal moments that are too large, or that the real one lacks, and can choose the wrong order."], "structure": {"cell": {"a": 6.036}, "sites": [["Rh", "8c", 0.25, 0.25, 0.25], ["Mn", "4a", 0, 0, 0], ["Ge", "4b", 0.5, 0.5, 0.5]], "relaxed_in": "r²SCAN", "starting_structure": "a calculated one from the Materials Project", "slab": {"atoms": 12, "thickness_A": 10.5, "surface_cell": {"a": 4.27, "b": 4.27, "gamma": 120.0}}}, "values": {"mean_surface_energy_J_per_m2": 1.86, "work_function_eV": [4.25, 3.79], "mean_tensile_surface_stress_averaged_over_directions_N_per_m": 3.2, "outer_atoms_move_out_from_slab_middle_A": [{"Rh": -0.27}, {"Mn": 0.03}], "moment_within_spheres_of_topmost_atoms_μB": [{"Rh": 0.23, "Mn": 3.64}, {"Rh": 0.13, "Mn": 4.21}], "their_moment_within_spheres_in_the_crystal_μB": [{"Rh": 0.55, "Mn": 3.87}, {"Rh": 0.55, "Mn": 3.87}]}, "ground_state": {"method": "r²SCAN", "program": "dft", "energy_above_hull_meV_per_atom": 0, "magnetic_order": "ferromagnetic"}, "notes_on_the_results": {"notes": ["Another cut of this face gives 1.81 J/m²."]}, "run_times": {"this_property": ["The learned potential PET-OMat, first guess at the structure, which DFT may not use (4 atoms): 9 s on 4 vCPUs (Intel Xeon).", "The learned potential PET-OMat, screening and relaxations of candidate slabs, 3 runs (at most 96 atoms): from 22 s (1 face) to 56 s (8 faces) on 16 vCPUs, summing to 1.8 min.", "r²SCAN relaxation in a fixed cell, 5 runs (spin-polarised, cell with vacuum): from 27 s (12 atoms, 81 k-points, 5 steps) to 75 s (32 atoms, 36 k-points, 4 steps) on 16 vCPUs (AMD EPYC), summing to 3.6 min.", "r²SCAN single point, 7 runs (spin-polarised): from 21 s (12 atoms, 169 k-points, cell with vacuum) to 84 s (8 atoms, 1,976 k-points) on 16 vCPUs (AMD EPYC), summing to 6.3 min.", "r²SCAN single point, 3 runs (4 atoms, spin-polarised): from 58 s (3,211 k-points) to 2.0 min (3,627 k-points) on 4 vCPUs, summing to 4.2 min.", "Together these used 3.4 vCPU-hours.", "These runs were for 5 cuts of its faces together."]}}